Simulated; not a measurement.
{"formula": "BaLa2Mn3O9", "space_group": "P-3c1", "property": "electric field gradients and quadrupole couplings", "method": {"name": "r²SCAN+U (U = 1.7 eV on Mn)", "program": "dft", "known_error": "In our tests on 74 crystals, none a known magnet or with a U, 83 quadrupole couplings lay typically 10% from the measured ones, but small ones can be far off, and in four salts with nearly degenerate d orbitals Fe's Mössbauer splittings were mostly 1.6 to 3 times too large."}, "notes": ["The gradients are for atoms at rest. Vzz is the tensor's principal value of largest size. A coupling is the size of eQVzz/h, for the isotope's tabulated quadrupole moment Q (Stone, IAEA, INDC(NDS)-0833, 2021). A site's number counts its element's sites in the structure's order.", "The gradients are those of the magnetic state, whose order, uneven filling of the orbitals or slight distortion can give a site a gradient or an asymmetry that the structure's symmetry forbids. Where it makes a site's atoms differ, the largest is given. An NQR line leaves out the hyperfine field of that order, which would split it.", "The remaining notes are on the crystal's structure and ground state.", "r²SCAN+U can choose the wrong magnetic order, or give one to a crystal that really has none."], "caution": "Some of these results are doubtful; see the notes after them.", "structure": {"cell": {"a": 5.554, "c": 13.479}, "sites": [["Ba", "2a", 0, 0, 0.25], ["La", "4d", "1/3", "2/3", 0.083], ["Mn", "2b", 0, 0, 0], ["Mn", "4d", "1/3", "2/3", 0.3329], ["O", "6f", 0.4821, 0, 0.25], ["O", "12g", 0.1225, 0.3401, 0.9226]], "relaxed_in": "r²SCAN+U (U = 1.7 eV on Mn)", "starting_structure": "a calculated one from the Alexandria database"}, "values": {"sites": {"Ba": {"Vzz_1e21_V_per_m2": 7.7, "asymmetry": 0.0, "isotope": "137Ba", "quadrupole_coupling_size_MHz": 44.0, "highest_NQR_line_MHz": 22.0}, "La": {"Vzz_1e21_V_per_m2": 1.01, "asymmetry": 0.0, "isotope": "139La", "quadrupole_coupling_size_MHz": 5.03, "highest_NQR_line_MHz": 1.08}, "Mn1": {"Vzz_1e21_V_per_m2": 1.19, "asymmetry": 0.0, "Vzz_axis": "along c", "isotope": "55Mn", "quadrupole_coupling_size_MHz": 9.51, "highest_NQR_line_MHz": 2.85}, "Mn2": {"Vzz_1e21_V_per_m2": -0.28, "asymmetry": 0.0, "Vzz_axis": "along c", "isotope": "55Mn", "quadrupole_coupling_size_MHz": 2.2, "highest_NQR_line_MHz": 0.661}, "O1": {"Vzz_1e21_V_per_m2": 9.73, "asymmetry": 0.39, "isotope": "17O", "quadrupole_coupling_size_MHz": 6.02, "highest_NQR_line_MHz": 1.76}, "O2": {"Vzz_1e21_V_per_m2": 8.14, "asymmetry": 0.15, "isotope": "17O", "quadrupole_coupling_size_MHz": 5.04, "highest_NQR_line_MHz": 1.5}}}, "ground_state": {"method": "r²SCAN+U", "program": "dft", "energy_above_hull_meV_per_atom": 3, "magnetic_order": "ferromagnetic", "kind_of_order_is_decided_in_this_method": false}, "notes_on_the_results": {"notes": ["By Löwdin's projections, Mn1's d orbitals hold 5.02 electrons, and dxy + dx²−y² − (dxz + dyz)/2 − dz² is −0.03, with z along the axis of Vzz; Mn2's d orbitals hold 5.05 electrons, and dxy + dx²−y² − (dxz + dyz)/2 − dz² is 0.00, with z along the axis of Vzz. These counts move charge from anions to cations, so they compare only between sites with like neighbours, and to about 0.03 electron. A positive imbalance makes Vzz more positive, but uneven p orbitals, which aren't counted, often outweigh it.", "At Ba, La, O1 and O2, a coarser mesh of k-points may change the gradient by up to a quarter, or by 0.04 × 10²¹ V/m² where it is small.", "The remaining notes are on the crystal's structure and ground state.", "The Mn ions lie on a symmetry axis and, by a rough count from the net moment, may have their d level partly filled, and no run started from a Jahn–Teller distortion that alternates from ion to ion. So r²SCAN+U could have missed a gap that needs such a distortion, or an order of the orbitals or charges.", "The electrons with a U may settle in several states, and this is the lowest that a search found in this cell.", "The crystal comes out as a metal with its U, which suits insulators: a U favours moments, and an order of charges or orbitals that would open a gap can be missed."]}, "run_times": {"this_property": ["r²SCAN+U single point with electric field gradients, 2 runs (30 atoms, spin-polarised): 32 s (144 k-points) and 52 s (400 k-points) on 16 vCPUs (AMD EPYC).", "r²SCAN+U single point (30 atoms, 243 k-points, spin-polarised): 62 s on 16 vCPUs (AMD EPYC).", "Together these used 39 vCPU-minutes."]}}